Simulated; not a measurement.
{"formula": "BeS", "space_group": "F-43m", "property": "relaxed structure and ground state", "method": {"name": "PBE", "program": "VASP 6.6.1", "in_general": "The crystal is relaxed with density functional theory in VASP, a plane-wave PAW code, using PBE, a GGA functional, with spin. DFT starts from a learned potential's guess (PET-MAD or PET-OMat) where that lies near the starting structure, and from the starting structure too where the guess goes far. A few collinear magnetic orders are tried wherever a moment survives, and the relaxation keeps the starting symmetry unless such an order lowers it. All this is at 0 K, for perfectly ordered crystals, without zero-point energy, spin–orbit coupling, a Hubbard U or long-range dispersion forces. VASP gives the energies, forces and stresses, and our own optimiser moves the atoms and the cell, with the stress corrected for the finite cutoff."}, "values": {"volume_Å3_per_atom": 14.54, "density_g_per_cm3": 2.35, "formation_energy_eV_per_atom": -1.063, "band_gap_eV": 3.15, "least_direct_gap_eV": 5.59, "magnetic_order": "none"}, "structure": {"cell": {"a": 4.881}, "sites": [["Be", "4a", 0, 0, 0], ["S", "4c", 0.25, 0.25, 0.25]], "relaxed_in": "PBE", "starting_structure": "a measured one from the Crystallography Open Database", "before_relaxation": {"space_group": "F-43m", "cell": {"a": 4.85}, "sites": [["Be", "4a", 0, 0, 0], ["S", "4c", 0.25, 0.25, 0.25]]}}, "measured": ["Measured at an unlisted temperature: a = 4.850 Å (Wyckoff, Crystal Structures, volume 1, 1963; COD 9008836). That cell is probably in the old kX units, and so may be 0.2% too short. The relaxed volume is 1.9% larger."], "notes_on_the_results": {"notes": ["Relaxed BeS: space group F-43m, 2 atoms in the primitive cell, 14.54 Å³ per atom, 2.35 g/cm³", "Neighbours: Be has 4 S at 2.11 Å [BeS₄ tetrahedron]. S has 4 Be at 2.11 Å. The shortest Be–Be distance is 3.45 Å.", "Formation energy: −1.063 eV per atom, from hcp Be (space group P6_3/mmc) and orthorhombic S₈ (space group Fddd).", "Magnetism: no moments survive from a start with parallel spins.", "Band gap (PBE): 3.15 eV, indirect, from Γ to X. The least direct gap is 5.59 eV, at a point near k = (0.1, 0.04, 0). Here k is in the reciprocal axes of the conventional cell."]}, "run_times": {"this_calculation": ["VASP, PBE single point, 2 runs (2 atoms): 4 s (9×9×9 k-mesh) and 5 s (6×6×6 k-mesh, spin-polarised, light settings) on 16 vCPUs.", "The learned potential PET-OMat, finite-difference Hessian to precondition DFT's relaxation (2 atoms): 7 s on 4 vCPUs (Intel Xeon).", "VASP, PBE relaxation (2 atoms, 6×6×6 k-mesh, 2 steps): 5 s on 16 vCPUs (Intel Xeon).", "VASP, PBE single point with band energies (2 atoms, 7×7×7 k-mesh, bands at 159 k-points): 10 s on 16 vCPUs (AMD EPYC).", "Together these used 6.9 vCPU-minutes."]}}